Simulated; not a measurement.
{"formula": "TiCr2", "space_group": "Fd-3m", "property": "optical response and colour of a metal", "method": {"name": "r²SCAN", "program": "dft", "known_error": "In our tests on 21 metals, its reflectance near 633 nm missed the measured one by 4 percentage points in the median, but by 19 to 28 in copper, TiN and AuAl₂, and in an earlier test by 38 in VN."}, "notes": ["The spectrum is that of independent particles, without local fields or spin–orbit coupling. The free electrons' damping isn't calculated, but taken as 0.1 eV. The transitions between bands are smeared by 0.1 eV, and their lifetimes, which would smooth peaks and dips, are left out.", "A reflectance is a flat surface's at normal incidence, and the colour is that of its mirror reflection in daylight. They and ε are means over polarisations. The film is free-standing and has that mean ε, and the sunlight is AM1.5G. The sphere is far smaller than the wavelength, and a value for a range is a mean over photon energy.", "The lowest plasmon is taken as the first energy at which ε₁ rises through zero with an ε₂ under 2, or under 5 if that zero is sharp. The strongest peak of energy loss can lie far higher. Over 8 eV ε₁ often grazes zero, so the plasmon can be many eV wide, and another zero could have counted. Its energy hasn't been tested against measurement.", "The remaining notes are on the crystal's structure and ground state.", "r²SCAN puts the magnetic metals Cr, Fe and Co too low in energy beside many of their compounds, so one that has been made can seem unstable, most of all where that element is among its competing phases."], "values": {"unscreened_plasma_energy_of_free_electrons_eV": 4.2, "lowest_plasmon_eV": 10.45, "interband_onset_eV": null, "reflectance_percent": {"450 nm": 61, "550 nm": 65, "633 nm": 69, "650 nm": 69}, "permittivity_at_633_nm": {"ε1": -8.0, "ε2": 47}, "interband_ε2": {"0.5 eV": 19, "0.75 eV": 46, "1 eV": 48, "1.25 eV": 45, "1.5 eV": 51, "2 eV": 43, "3 eV": 20, "5 eV": 9.2}, "plasmonic_quality_−ε1/ε2_at_633_nm": 0.17, "colour_CIELAB": {"L*": 85, "a*": 1, "b*": 4, "C*": 4}, "sunlight_absorbed_by_an_opaque_piece_percent": 36, "daylight_through_a_10_nm_film_percent": 11, "absorption_of_a_small_sphere_in_water_um2_per_um3": {"400 to 700 nm": 9.4, "700 to 1350 nm": 2.4}, "mean_interband_ε2_from_800_to_2500_nm": 45}, "structure": {"origin_choice": 2, "cell": {"a": 6.823}, "sites": [["Ti", "8a", 0.125, 0.125, 0.125], ["Cr", "16d", 0.5, 0.5, 0.5]], "relaxed_in": "r²SCAN", "starting_structure": "a calculated one from the Materials Project"}, "ground_state": {"method": "r²SCAN", "program": "dft", "energy_above_hull_meV_per_atom": 82, "magnetic_order": "none"}, "notes_on_the_results": {"notes": ["The mean ε₁ first rises through zero at 0.50 eV, but with an ε₂ of 32 that is too damped to count as a plasmon. The lowest zero that is sharp, or has little loss, is the plasmon at 10.45 eV.", "Up to 8 eV, the mean ε₂ of the transitions between bands has local peaks of 54 at 1.7 eV and 27 at 3.8 eV. It is already over 1 at 0.3 eV, the lowest energy that is looked at, so no onset is given. A clear window, in which it stays under 1 just above the plasmon, is looked for only where the plasmon lies under 5 eV.", "Between 0.5 and 5 eV, a small sphere of it in water absorbs with its most prominent peak at 3.48 eV, where its cross-section for each volume is 19 μm² per μm³ and ε is −1.0 + 20i. By 5 eV that cross-section has risen further, to 38. The sphere's plasmon needs ε₁ near −3.5 and a small ε₂."]}, "run_times": {"this_property": ["r²SCAN single point with independent-particle optics (6 atoms, 9×9×9 k-mesh, 56 empty bands): 1.8 min on 4 vCPUs (Intel Xeon)."]}}